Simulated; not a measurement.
{"formula": "NaLiSn2I6", "space_group": "R3", "property": "Mössbauer parameters", "of": {"nucleus": "119Sn"}, "method": {"name": "r²SCAN+rVV10", "program": "dft", "known_error": "In our tests its isomer shifts missed 27 measured ones by 0.12 mm/s on average, and its splittings were typically a quarter off, and too large for tin(II)."}, "notes": ["The parameters are for atoms at rest. Velocities are for the γ ray of 23.87 keV. The splitting has the sign of eQVzz, for the excited level's tabulated quadrupole moment Q of −132 mb (Stone, IAEA, INDC(NDS)-0833, 2021). A site's number counts its element's sites in the structure's order.", "The isomer shift is against CaSnO₃ or SnO₂, from the density at the nucleus by a straight line that is fitted to the measured shifts of 27 sites. How well it ranks similar crystals hasn't been tested.", "Spin–orbit coupling is left out, which can move the gradients at and beside Sn and I. In our tests it moved some heavy elements' by next to nothing, and Bi's in Bi₂Se₃ by over half.", "The remaining notes are on the crystal's structure and ground state.", "The gap of a halide in r²SCAN+rVV10 is typically 25 to 35% too narrow, by our tests.", "With spin–orbit coupling a gap in r²SCAN+rVV10 is usually too narrow, so it needn't be nearer the real one than the gap without."], "values": {"sites": {"Sn1": {"isomer_shift_mm_per_s": 4.0, "quadrupole_splitting_mm_per_s": 0.02, "Vzz_1e21_V_per_m2": -0.25, "asymmetry": 0, "Vzz_axis": "along c"}, "Sn2": {"isomer_shift_mm_per_s": 4.0, "quadrupole_splitting_mm_per_s": -0.02, "Vzz_1e21_V_per_m2": 0.23, "asymmetry": 0, "Vzz_axis": "along c"}}, "mean_isomer_shift_mm_per_s": 4.0}, "structure": {"cell": {"a": 7.761, "c": 21.5}, "sites": [["Na", "3a", 0, 0, 0], ["Li", "3a", 0, 0, 0.4986], ["Sn", "3a", 0, 0, 0.3165], ["Sn", "3a", 0, 0, 0.8188], ["I", "9b", 0.0219, 0.3318, 0.5737], ["I", "9b", 0.0296, 0.6765, 0.0771]], "relaxed_in": "r²SCAN+rVV10", "starting_structure": "a calculated one from the Alexandria database"}, "ground_state": {"method": "r²SCAN+rVV10", "program": "dft", "energy_above_hull_meV_per_atom": 29, "magnetic_order": "none"}, "notes_on_the_results": {"notes": ["By Löwdin's projections, Sn1's valence shell holds 1.95 s and 1.67 p electrons, of which the p orbital along the axis of Vzz holds 0.56 electrons, and the two across it 0.56 each on average; Sn2's valence shell holds 1.95 s and 1.68 p electrons, of which the p orbital along the axis of Vzz holds 0.56 electrons, and the two across it 0.56 each on average. These counts move charge from anions to cations, so they compare only between sites with like neighbours, and to about 0.03 electron. In our tests an imbalance of under 0.2 electron followed the gradient poorly. In a few test crystals an s electron was worth about +3.6 mm/s of shift, and a p electron −0.4."]}, "run_times": {"this_property": ["r²SCAN+rVV10 single point with electric field gradients (10 atoms, 100 k-points): 48 s on 4 vCPUs (Intel Xeon).", "r²SCAN+rVV10 single point (10 atoms, 100 k-points): 81 s on 4 vCPUs (Intel Xeon).", "Together these used 8.6 vCPU-minutes."]}}